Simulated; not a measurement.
{"formula": "SiTeI", "space_group": "C2/m", "property": "band gap", "method": {"name": "HSE06, without phonons or spin–orbit coupling, but for the values that name the coupling", "program": "dft", "known_error": "In our tests on 150 semiconductors to which it gave 1 to 4 eV, HSE06 missed the measured gap by 0.3 eV on average, and was up to about 1 eV too narrow in ionic ones."}, "notes": ["The change that spin–orbit coupling makes to the gap is from HSE06 made self-consistent with it.", "In our tests on 16 gaps under 4 eV, HSE06 with the coupling was 0.2 eV narrower than measured on average, and it can be 1 eV narrower in an ionic crystal.", "Coordinates of k are in the reciprocal axes of the conventional cell."], "caution": "The crystal's structure or ground state is in some doubt; see the notes after the results.", "structure": {"cell": {"a": 15.062, "b": 3.91, "c": 7.976, "beta": 115.53}, "sites": [["Si", "4i", 0.0244, 0, 0.1603], ["Te", "4i", 0.3612, 0, 0.692], ["I", "4i", 0.1238, 0, 0.7873]], "relaxed_in": "r²SCAN+rVV10", "starting_structure": "a calculated one from the Alexandria database"}, "values": {"band_gap_eV": 1.8, "gap_type": "direct", "valence_top_at": "zone-boundary point k = (0, 0, 0.5)", "conduction_bottom_at": "zone-boundary point k = (0, 0, 0.5)", "least_direct_gap_eV": 1.8, "band_gap_with_spin_orbit_eV": 1.74, "least_direct_gap_with_spin_orbit_eV": 1.74}, "ground_state": {"method": "r²SCAN+rVV10", "program": "dft", "energy_above_hull_meV_per_atom": 25, "band_gap_eV": 1.41, "band_gap_with_spin_orbit_eV": 1.35, "magnetic_order": "none"}, "notes_on_the_results": {"notes": ["The remaining notes are on the crystal's structure and ground state.", "The crystal's relaxation moved far from the starting structure."]}, "run_times": {"this_property": ["HSE06 single point with band energies, 2 runs (6 atoms): 10 s (20 k-points, bands at 1 k-point) and 24 s (80 k-points, bands at 5 k-points) on 16 vCPUs (Intel Xeon).", "HSE06+SOC single point with band energies (6 atoms, 20 k-points, bands at 1 k-point): 75 s on 16 vCPUs (Intel Xeon).", "Together these used 29 vCPU-minutes."]}}